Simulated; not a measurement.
{"formula": "CuCoF7", "space_group": "Imma", "property": "band gap", "method": {"name": "HSE06, without phonons or spin–orbit coupling", "program": "dft", "known_error": "In our tests on 44 magnetic insulators of 3d metals, HSE06 missed the measured gap, mostly an edge of absorption, by 0.7 eV on average, and was usually too wide."}, "notes": ["HSE06's band edges were sought on its k-mesh, at points where the ground state's bands lie at or near their edges, and where its own levels pointed to a narrower gap. So a place that symmetry doesn't fix is usually taken from those bands, and is only rough.", "Coordinates of k are in the reciprocal axes of the conventional cell.", "The remaining notes are on the crystal's structure and ground state.", "r²SCAN+U can choose the wrong magnetic order, or give one to a crystal that really has none."], "caution": "The crystal's structure or ground state is in some doubt; see the notes after the results.", "values": {"band_gap_eV": 2.41, "gap_type": "indirect", "least_direct_gap_eV": 2.63, "least_direct_gap_at": "near k = (0.32, 0.45, 0)", "sizes_of_the_largest_moments_within_atomic_spheres_μB": {"Co": 2.32, "Cu": 1.29, "F": 0.13}}, "structure": {"cell": {"a": 7.092, "b": 10.502, "c": 6.212}, "sites": [["Cu", "4c", 0.25, 0.25, 0.25], ["Co", "4a", 0, 0, 0], ["F", "4e", 0, 0.25, 0.3501], ["F", "8h", 0, 0.0356, 0.7363], ["F", "16j", 0.1943, 0.1245, 0.0434]], "relaxed_in": "r²SCAN+U (U = 2.3 eV on Co)", "starting_structure": "a guess, made by putting other elements into another crystal's structure, and relaxing or resizing it with learned potentials"}, "ground_state": {"method": "r²SCAN+U", "program": "dft", "energy_above_hull_meV_per_atom": 21, "band_gap_eV": 0.98, "magnetic_order": "antiferromagnetic"}, "notes_on_the_results": {"notes": ["The remaining notes are on the crystal's structure and ground state.", "In its magnetic order, a distortion strains the crystal by up to 0.7% and shifts atoms by up to 0.02 Å, which is averaged out in the structure that is given."]}, "run_times": {"this_property": ["HSE06 single point with band energies (18 atoms, 36 k-points, bands at 4 k-points, spin-polarised): 52 s on 16 vCPUs (AMD EPYC)."]}}